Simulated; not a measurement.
{"formula": "ZrTaNb2", "space_group": "Fm-3m", "property": "optical response and colour of a metal", "method": {"name": "r²SCAN", "program": "dft", "known_error": "In our tests on 21 metals, its reflectance near 633 nm missed the measured one by 4 percentage points in the median, but by 19 to 28 in copper, TiN and AuAl₂, and in an earlier test by 38 in VN."}, "notes": ["The spectrum is that of independent particles, without local fields or spin–orbit coupling. The free electrons' damping isn't calculated, but taken as 0.1 eV. The transitions between bands are smeared by 0.1 eV, and their lifetimes, which would smooth peaks and dips, are left out.", "A reflectance is a flat surface's at normal incidence, and the colour is that of its mirror reflection in daylight. They and ε are means over polarisations. The film is free-standing and has that mean ε, and the sunlight is AM1.5G. The sphere is far smaller than the wavelength, and a value for a range is a mean over photon energy. The dip is the lowest clear local minimum from 390 to 750 nm, and its place is only rough.", "The lowest plasmon is taken as the first energy at which ε₁ rises through zero with an ε₂ under 2, or under 5 if that zero is sharp. The strongest peak of energy loss can lie far higher. Over 8 eV ε₁ often grazes zero, so the plasmon can be many eV wide, and another zero could have counted. Its energy hasn't been tested against measurement."], "values": {"unscreened_plasma_energy_of_free_electrons_eV": 7.65, "lowest_plasmon_eV": 10.25, "interband_onset_eV": null, "reflectance_percent": {"450 nm": 47, "550 nm": 41, "633 nm": 62, "650 nm": 67}, "permittivity_at_633_nm": {"ε1": -6.9, "ε2": 7.8}, "dip_in_reflectance": {"wavelength_nm": 540, "reflectance_percent": 40}, "interband_ε2": {"0.5 eV": 65, "0.75 eV": 29, "1 eV": 22, "1.25 eV": 19, "1.5 eV": 12, "2 eV": 7.2, "3 eV": 17, "5 eV": 16}, "plasmonic_quality_−ε1/ε2_at_633_nm": 0.88, "colour_CIELAB": {"L*": 73, "a*": 14, "b*": -2, "C*": 14}, "sunlight_absorbed_by_an_opaque_piece_percent": 30, "daylight_through_a_10_nm_film_percent": 40, "absorption_of_a_small_sphere_in_water_um2_per_um3": {"400 to 700 nm": 18, "700 to 1350 nm": 2.8}, "mean_interband_ε2_from_800_to_2500_nm": 25}, "structure": {"cell": {"a": 6.728}, "sites": [["Zr", "4a", 0, 0, 0], ["Ta", "4b", 0.5, 0.5, 0.5], ["Nb", "8c", 0.25, 0.25, 0.25]], "relaxed_in": "r²SCAN", "starting_structure": "a calculated one from the Alexandria database"}, "ground_state": {"method": "r²SCAN", "program": "dft", "energy_above_hull_meV_per_atom": 96, "magnetic_order": "none"}, "notes_on_the_results": {"notes": ["The mean ε₁ first rises through zero at 2.22 eV, but with an ε₂ of 9.5 that is too damped to count as a plasmon. The lowest zero that is sharp, or has little loss, is the plasmon at 10.25 eV.", "Up to 8 eV, the mean ε₂ of the transitions between bands has local peaks of 17 at 3.2 eV and 22 at 4.6 eV. It is already over 1 at 0.3 eV, the lowest energy that is looked at, so no onset is given. A clear window, in which it stays under 1 just above the plasmon, is looked for only where the plasmon lies under 5 eV.", "Between 0.5 and 5 eV, a small sphere of it in water absorbs with its most prominent peak at 2.05 eV, where its cross-section for each volume is 27 μm² per μm³ and ε is −4.0 + 8.2i. By 5 eV that cross-section has risen further, to 33. The sphere's plasmon needs ε₁ near −3.5 and a small ε₂."]}, "run_times": {"this_property": ["r²SCAN single point with independent-particle optics (4 atoms, 9×9×9 k-mesh, 71 bands, k·p interpolation between the k-points): 41 s on 4 vCPUs (Intel Xeon)."]}}